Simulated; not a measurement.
{"formula": "BaRhSi", "space_group": "P4/nmm", "property": "plasma frequency and Fermi velocity", "method": {"name": "r²SCAN+rVV10", "program": "The DFT code and BoltzTraP2 26.3.1", "known_error": "In our tests on 28 metals, its plasma frequencies missed the measured ones by 13% in the median and were mostly too high, most of all in the magnets Fe and FeSn, at 1.7 and 2.6 times the measured."}, "notes": ["BoltzTraP2 interpolated the bands from 84 irreducible k-points. The sums over the Fermi surface are at 300 K, without spin–orbit coupling. The plasma frequency is Drude's, unscreened. All electrons are taken to have one mean free path λ, which isn't calculated. Correlations that make electrons heavier are left out.", "These are the figures of the magnetic order that is given, and can change much with that order."], "structure": {"origin_choice": 2, "cell": {"a": 4.1, "c": 9.823}, "sites": [["Ba", "2c", 0.25, 0.25, 0.2948], ["Rh", "2a", 0.75, 0.25, 0], ["Si", "2c", 0.25, 0.25, 0.8791]], "relaxed_in": "r²SCAN+rVV10", "starting_structure": "a calculated one from the Open Quantum Materials Database"}, "values": {"plasma_frequency_eV": 2.3, "rms_fermi_velocity_1e5_m_per_s": 3.53, "resistivity_times_mean_free_path_1e-16_ohm_m2": 34.8, "lowest_plasma_frequency_eV": 1.4, "highest_plasma_frequency_eV": 2.64, "resistivity_times_mean_free_path_along_best_axis_1e-16_ohm_m2": 27.3, "resistivity_times_mean_free_path_along_worst_axis_1e-16_ohm_m2": 77.1}, "ground_state": {"method": "r²SCAN+rVV10", "program": "dft", "energy_above_hull_meV_per_atom": 0, "magnetic_order": "antiferromagnetic", "kind_of_order_is_decided_in_this_method": false}, "notes_on_the_results": {"notes": ["The plasma frequency is 2.64 eV in the ab plane and 1.40 along c, with a root mean square of 2.30. On their own k-mesh, these sums have 0.45 states per eV and atom at the Fermi level.", "The resistivity times λ is 27.3 × 10⁻¹⁶ Ω m² in the ab plane and 77.1 along c, with a harmonic mean of 34.8.", "The remaining notes are on the crystal's structure and ground state.", "The magnetic order is undecided, since the lowest states are too close to rank with confidence. Each spin is spread over several atoms or lies between them. The spin density's absolute value adds up to 0.37 μB per formula unit, and the moments within atomic spheres, without their signs, to 0.05. The state that counts as parallel spins has a net moment of 0.36 μB per formula unit. DFT often gives a metal weak moments that the real one lacks, so this one's may not be real."]}, "run_times": {"this_property": ["r²SCAN+rVV10 single point with band energies, 2 runs (12 atoms, 288 k-points, spin-polarised): 95 s (bands at 40 k-points) and 2.5 min (bands at 84 k-points) on 4 vCPUs (Intel Xeon).", "r²SCAN+rVV10 single point with band energies (12 atoms, 288 k-points, bands at 320 k-points, spin-polarised): 2.1 min on 16 vCPUs (Intel Xeon).", "BoltzTraP2, band interpolation and Boltzmann transport, 2 runs (12 atoms, 16 bands): 5 s (40 irreducible k-points) and 5 s (84 irreducible k-points) on 4 vCPUs (AMD EPYC).", "Together these used 51 vCPU-minutes."]}}